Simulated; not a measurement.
{"formula": "CuFe2O4", "space_group": "Imma", "property": "relaxed structure and ground state", "method": {"name": "PBE+D3", "program": "dft", "in_general": "The crystal is relaxed with density functional theory in a plane-wave PAW code, using PBE+D3, with spin. That is PBE, a GGA functional, with the D3(BJ) correction for dispersion forces. DFT starts from a learned potential's guess (PET-MAD or PET-OMat) where that lies near the starting structure, and from the starting structure too where the guess goes far. A few collinear magnetic orders are tried wherever a moment survives, and the relaxation keeps the starting symmetry unless such an order lowers it. All this is at 0 K, for perfectly ordered crystals, without zero-point energy, spin–orbit coupling or a Hubbard U.", "caveats": ["The ground state's runs didn't search the filling of the open d or f shell, so a state of lower energy, perhaps with a gap, may have been missed.", "CuFe₂O₄ is a mostly inverse spinel, cubic when quenched and tetragonal when cooled slowly, with Cu and Fe mixed on the octahedral sites. This is an ordered model of the wholly inverse one, in Imma."]}, "caution": "Some of these results are doubtful; see the notes after them.", "structure": {"cell": {"a": 5.73, "b": 5.762, "c": 8.847}, "sites": [["Cu", "4a", 0, 0, 0], ["Fe", "4c", 0.25, 0.25, 0.25], ["Fe", "4e", 0, 0.25, 0.6139], ["O", "8h", 0, 0.013, 0.2674], ["O", "8i", 0.2348, 0.25, 0.0119]], "relaxed_in": "PBE+D3", "starting_structure": "a guess, made by putting its elements into the structure of NiFe2O4 from the Materials Project", "before_relaxation": {"space_group": "Imma", "cell": {"a": 5.936, "b": 5.939, "c": 8.341}, "sites": [["Cu", "4a", 0, 0, 0], ["Fe", "4c", 0.25, 0.25, 0.25], ["Fe", "4e", 0, 0.25, 0.6225], ["O", "8h", 0, 0.0135, 0.2477], ["O", "8i", 0.2404, 0.25, 0.0084]]}}, "values": {"volume_Å3_per_atom": 10.43, "density_g_per_cm3": 5.44, "formation_energy_eV_per_atom": -1.071, "band_gap_eV": 0.0, "magnetic_order": "ferrimagnetic", "net_spin_moment_μB_per_formula_unit": 0.95, "largest_atomic_spin_moment_μB": 3.45}, "notes_on_the_results": {"notes": ["Relaxed CuFe₂O₄: space group Imma, 14 atoms in the primitive cell, 10.43 Å³ per atom, 5.44 g/cm³", "Neighbours: Cu has 6 O (4 at 1.97 and 2 at 2.37 Å) [CuO₆ octahedron, uneven bonds, angles 86 to 94°]. Fe1 has 6 O (4 at 1.99 and 2 at 2.11 Å) [FeO₆ octahedron, angles 87 to 93°]. Fe2 has 4 O (2 at 1.84 and 2 at 1.88 Å) [FeO₄ tetrahedron]. O1 has 3 Fe (1 at 1.84 and 2 at 1.99 Å) and 1 Cu at 2.37 Å. O2 has 2 Fe at 1.88 and 2.11 Å and 2 Cu at 1.97 Å. The shortest Fe–Fe distance is 2.87 Å, Cu–Cu 2.88 Å and Cu–Fe 3.00 Å.", "Formation energy: −1.071 eV per atom, from fcc Cu (space group Fm-3m), ferromagnetic bcc Fe (space group Im-3m) and O₂ molecules.", "D3's coefficients for Fe aren't steady in this crystal. As its lengths go from 85% to 102%, their change moves D3's energy by 48 meV per atom, by the program s-dftd3. In our tests of HSE06+D3, crystals in which it moved by over 8 meV per atom typically came out 2% larger in volume than in r²SCAN+rVV10, and others 3% smaller. So this cell and its energy may be false.", "Magnetism: ferrimagnetic, with a net moment of 0.95 μB per formula unit (μ₀M = 0.152 T). Spins are parallel out to 2.87 Å, and opposed in all of the Fe1–Fe2 pairs at 3.44 Å and in none of the Fe2–Fe2 pairs at 3.52 Å. The moments within atomic spheres, whose radii are about 0.4 of each atom's shortest bond and so grow with it, are Cu 0.47, Fe1 3.45, Fe2 −3.10, O1 0.06, O2 0.08 μB.", "This is the lowest state found from 33 collinear starts. On one structure close to the final one, rougher runs with fewer k-points give the states these energies in meV per Fe, by the share of pairs that are opposed: this order (none of Fe1–Fe1 at 2.87 Å, all of Fe1–Fe2 at 3.44 Å and none of Fe2–Fe2 at 3.52 Å), −336; none of Fe1–Fe1 at 2.87 Å, all of Fe1–Fe2 at 3.44 Å and all of Fe2–Fe2 at 3.52 Å, −191; all of Fe1–Fe1 at 2.87 Å, half of Fe1–Fe2 at 3.44 Å and all of Fe2–Fe2 at 3.52 Å, −79; parallel on Fe1 and Fe2 with Cu opposed (1.3 to 3.1 μB on Fe), 0. With each relaxed and with the full k-points, this state lies 140 meV per Fe below the state whose large Fe spins are parallel. The list leaves out further states, from −27 up.", "Band gap (PBE+D3): none, as the valence and conduction bands overlap, by at least 0.25 eV. The density of states at the Fermi level, averaged over about 0.1 eV, is 0.17 per eV per atom. Its spin polarisation is 25%, in favour of the minority spin. It isn't a half-metal: the majority spin has a gap of 0.58 eV, but the Fermi level lies 0.17 eV below it."], "on_the_method": {"caveats": ["D3's coefficients for Fe aren't steady in this crystal. As its lengths go from 85% to 102%, their change moves D3's energy by 48 meV per atom, by the program s-dftd3. In our tests of HSE06+D3, crystals in which it moved by over 8 meV per atom typically came out 2% larger in volume than in r²SCAN+rVV10, and others 3% smaller. So this cell and its energy may be false.", "D3's coefficients change steeply with this crystal's size, which may have given it a false cell, energy, modulus or magnetic order."]}}, "run_times": {"this_calculation": ["The learned potential PET-OMat, first guess at the structure, which DFT may not use (14 atoms): 7 s on 4 vCPUs (AMD EPYC).", "PBE+D3 single point, 14 runs (spin-polarised): from 12 s (14 atoms, 5×5×5 k-mesh, light settings) to 81 s (14 atoms, 128 k-points, light settings) on 4 vCPUs, summing to 9.2 min.", "PBE+D3 single point (14 atoms, 5×5×5 k-mesh, spin-polarised, light settings): 31 s on 16 vCPUs (Intel Xeon).", "PBE+D3 relaxation, 6 runs (spin-polarised): from 11 s (14 atoms, 245 k-points, 6 steps) to 48 s (14 atoms, 300 k-points, 13 steps) on 16 vCPUs, summing to 2.7 min.", "PBE+D3 single point, 22 runs: from 7 s (14 atoms, 5×5×5 k-mesh, light settings) to 48 s (14 atoms, 5×5×5 k-mesh, spin-polarised, light settings) on 4 vCPUs, summing to 8.3 min.", "PBE+D3 single point, 6 runs (spin-polarised): from 9 s (14 atoms, 5×5×5 k-mesh, light settings) to 49 s (28 atoms, 294 k-points) on 16 vCPUs, summing to 1.9 min.", "PBE+D3 single point with band energies, 4 runs (14 atoms, 576 k-points, spin-polarised): from 14 s (bands at 4 k-points) to 55 s (bands at 407 k-points) on 16 vCPUs (Intel Xeon), summing to 2.5 min.", "s-dftd3, D3 dispersion energies at several volumes (14 atoms): 1 s on 4 vCPUs (AMD EPYC).", "Together these used 3.2 vCPU-hours."]}}